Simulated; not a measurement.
{"formula": "Nb12Pt3In", "space_group": "Pmmm", "property": "relaxed structure and formation energy", "method": {"name": "r²SCAN", "program": "dft", "known_error": "On alloys and other crystals with few anions or none in our tests, it missed measured formation enthalpies by 0.05 eV per atom and volumes by 1.5% on average. Its competing phases and elements may have used any of our builds. Put on one zero, their energies agreed within 0.13 meV per atom in nine of ten, but about one magnetic run in fifty ended in another state."}, "notes": ["A learned potential took the relaxation's first steps, and DFT finished it. No distortion of lower symmetry was looked for, except any that an order of spins or orbitals brings, so the crystal may be unstable against one.", "The values with spin–orbit coupling rest on a further run, with no atom moved. All the others leave it out.", "The hull is built from a list of measured and predicted phases of these elements, in the same method. Most of those were relaxed by a learned potential and then loosely by DFT, which in a few left the potential's cell as it was.", "In our tests the cohesive energies of 22 transition metals missed by 0.4 eV per atom on average, and a compound carries its elements' errors in proportion.", "The states at the Fermi level are averaged over about 0.1 eV.", "A label such as Nb1 counts that element's sites, in the structure's order.", "The formation energy is relative to bcc Nb, fcc Pt and tetragonal In.", "Our list of phases has no other structure of this formula, so none was compared."], "values": {"formation_energy_eV_per_atom": -0.36, "energy_above_hull_meV_per_atom": 14, "cohesive_energy_eV_per_atom": 6.4, "band_gap_eV": 0.0, "states_at_fermi_level_per_eV_per_atom": 1.17, "unenhanced_sommerfeld_coefficient_mJ_per_K2_per_mol_of_atoms": 2.75, "density_g_per_cm3": 10.69, "volume_Å3_per_atom": 17.62, "magnetic_order": "none", "formation_energy_with_spin_orbit_eV_per_atom": -0.368, "band_gap_with_spin_orbit_eV": 0.0, "states_at_fermi_level_with_spin_orbit_per_eV_per_atom": 1.13, "dimensions_of_bonding": 3, "is_polar": false, "nearest_neighbours_Å": {"Nb–Nb": 2.5, "Nb–Pt": 2.88, "Nb–In": 2.92}, "neighbours": {"Nb1 and Nb3": "10 Nb (2 at 2.52 to 2.60 and 8 at 3.16 to 3.20 Å) and 4 Pt at 2.88 to 2.91 Å", "Nb2 and Nb4": "10 Nb (2 at 2.50 to 2.81 and 8 at 3.16 to 3.23 Å), 2 In at 2.92 to 2.95 Å and 2 Pt at 2.88 to 2.94 Å", "Nb5": "10 Nb (2 at 2.55 to 2.64 and 8 at 3.16 to 3.23 Å), 3 Pt (2 at 2.89 and 1 at 2.90 Å) and 1 In at 2.96 Å", "Pt1 and Pt2": "12 Nb at 2.88 to 2.94 Å [icosahedron]", "In": "12 Nb (4 at 2.92, 4 at 2.95 and 4 at 2.96 Å) [icosahedron]"}, "lowest_mixture_of_other_formulas": [{"formula": "Nb13Pt3", "space_group": "Fm-3", "share_of_atoms": 0.909, "formation_energy_eV_per_atom": -0.37, "structure_is_from": "our own calculations"}, {"formula": "PtIn2", "space_group": "Fm-3m", "share_of_atoms": 0.051, "formation_energy_eV_per_atom": -0.608, "structure_is_from": "the Materials Project"}, {"formula": "Nb2In5", "space_group": "P4/mbm", "share_of_atoms": 0.04, "formation_energy_eV_per_atom": -0.135, "structure_is_by_analogy": true}], "energy_above_that_mixture_meV_per_atom": 14}, "structure": {"cell": {"a": 5.19, "b": 5.192, "c": 10.46}, "sites": [["Nb", "2i", 0.2491, 0, 0], ["Nb", "2j", 0.2411, 0, 0.5], ["Nb", "2r", 0, 0.5, 0.1203], ["Nb", "2r", 0, 0.5, 0.3658], ["Nb", "4v", 0.5, 0.2459, 0.2472], ["Pt", "1f", 0.5, 0.5, 0], ["Pt", "2q", 0, 0, 0.246], ["In", "1h", 0.5, 0.5, 0.5]], "relaxed_in": "r²SCAN", "before_relaxation": {"source": "a guess, made by putting other elements into another crystal's structure, and relaxing or resizing it with learned potentials", "space_group": "Pmmm", "cell": {"a": 5.196, "b": 5.215, "c": 10.436}, "sites": [["Nb", "2i", 0.2497, 0, 0], ["Nb", "2j", 0.2443, 0, 0.5], ["Nb", "2r", 0, 0.5, 0.1216], ["Nb", "2r", 0, 0.5, 0.3688], ["Nb", "4v", 0.5, 0.2477, 0.2436], ["Pt", "1f", 0.5, 0.5, 0], ["Pt", "2q", 0, 0, 0.2493], ["In", "1h", 0.5, 0.5, 0.5]]}}, "notes_on_the_results": {"notes": ["The relaxed crystal is itself among the listed phases, one built by analogy with a form of Nb₁₂InSn₃.", "No lower state came from starting with parallel or opposed spins."]}, "run_times": {"relaxation_and_ground_state": ["The learned potential PET-MAD, first guess at the structure, which DFT may not use (16 atoms): 12 s on 4 vCPUs (AMD EPYC).", "r²SCAN single point, 2 runs (16 atoms): 16 s (144 k-points, light settings) and 27 s (36 k-points, spin-polarised) on 4 vCPUs.", "r²SCAN single point, 21 runs (16 atoms): from 7 s (294 k-points) to 86 s (144 k-points, spin-polarised, light settings) on 16 vCPUs, summing to 8.0 min.", "r²SCAN relaxation (16 atoms, 144 k-points, 6 steps): 22 s on 16 vCPUs (Intel Xeon).", "r²SCAN single point with band energies (16 atoms, 180 k-points, bands at 170 k-points): 23 s on 16 vCPUs (AMD EPYC).", "r²SCAN single point with density of states (16 atoms, 64 k-points, 512-point k-mesh for the density of states): 23 s on 16 vCPUs (Intel Xeon).", "r²SCAN+SOC single point with density of states (16 atoms, 64 k-points, 512-point k-mesh for the density of states): 27 s on 16 vCPUs (AMD EPYC).", "Together these used 2.6 vCPU-hours."]}}